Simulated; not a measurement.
{"material": "ScRh₃ on 4H-SiC(000-1)", "family": "contacts to silicon carbide", "design": {"semiconductor": "4H-SiC", "face": "(000-1)", "contact": "ScRh3"}, "name": "ScRh₃ on 4H-SiC(000-1)", "semiconductor": "4H-SiC", "semiconductor_face": "(000-1)", "contact": "ScRh3", "contact_structure": "relaxed from COD 2310176", "contact_space_group": "Pm-3m", "spin": "none, so any magnetic order is left out", "terminating_element": null, "segregated_element": null, "method": "Periodic cells of alternating semiconductor and contact, each with two interfaces and its own orientation of the contact, which takes the strain. The learned potential PET-MAD chose each cell's endings and arrangement. Our DFT code then relaxed all but the semiconductor's middle in r²SCAN (PAW, 480 eV). A barrier joins r²SCAN's Fermi level to the bulk's HSE06 band edges through the electrostatic potential in that middle, with spin–orbit coupling in the valence edge. It is the named face's, and the interface energy is the mean of that face's and the opposite one's. The interface energy is against the bulk semiconductor and the strained contact, whose strain energy is the learned potential's, at the chemical potentials given, which are in the middle of any range that is left free, and against the pure element for any added atoms. That with no reservoir has each cell at the potentials that favour it least, of those that the two crystals allow. A relaxation has settled once its forces are under 0.12 eV/Å and the next step promises under 0.03 eV, or once they are under 0.35 eV/Å and two steps have gained under 0.03 eV.", "check_against_measurements": {"summary": "This method failed its comparison with measurements on such contacts. Against 8 published barriers of cleanly laid or reacted contacts on bare 6H-SiC, it was 0.39 eV off (root mean square), and 0.18 eV too high on average. Seven more, on oxygen-covered 3C-SiC, were 0.71 eV too low. Over all 15, the difference between two contacts was 0.51 eV off, which is worse than the 0.41 eV of predicting none, and had the right sign in only 12 of 23 pairs that differ by 0.2 eV or more. Most compounds, and interface energies, are unchecked. The calculated gaps are 0.11 to 0.14 eV under the measured ones in Hara's thesis (Kyoto University). So these values are this method's, and aren't known to be a real contact's.", "properties": {}}, "notes": ["on this polar face the barrier is rough, as the potential's slope in the semiconductor's middle is followed in a straight line to the face", "every interface is clean and at 0 K; the search lets the outer 3 to 4 Å of each crystal mix, which for a reactive metal can take up most or all of the contact, as that may be only 11 Å thick", "the search is short and can miss the lowest arrangement, and the barriers have no image lowering or band bending", "the k-mesh is shifted to leave out the zone's centre, so states at a band's very edge aren't sampled; a negative barrier means that the Fermi level lies in the band, and its size is rough", "VASP supplied the band edges' small steps from the k-mesh to the true extrema, and the spin–orbit shift", "the search could add or remove outer atoms, so the element that meets the contact needn't be the one that usually ends this face"], "caution": "Some of these results are doubtful; see the notes after them.", "electron_barrier_eV": 1.01, "hole_barrier_eV": 2.13, "hse06_band_gap_eV": 3.14, "interface_energy_J_per_m2": 0.6, "interface_energy_with_no_reservoir_J_per_m2": 1.03, "values_are": "means over the cells", "cells_without_a_result": 0, "barrier_standard_error_eV": 0.27, "barrier_standard_error_is": "from the 0.27 eV by which such a contact's cells usually scatter", "chemical_potentials_against_the_elements_eV": {"Si": -0.36, "C": -0.36, "Sc": -1.31, "Rh": -0.44}, "cells": [{"contact_face": "(100)", "contact_strains_percent": [0.5, -3.3], "area_angstrom2": 73.7, "formula": "C72Rh59Sc20Si82", "electron_barrier_eV": 1.01, "hole_barrier_eV": 2.13, "interface_energy_J_per_m2": 0.6, "rough_electron_barrier_at_the_opposite_face_eV": 1.42, "k_mesh": [6, 2, 1], "largest_force_eV_per_angstrom": 0.061, "relaxation_settled": true, "thickest_mixed_layer_angstrom": 2.2, "contact_atoms": 79, "contact_atoms_over_3.6_angstrom_from_the_semiconductors": 55, "structure_from_the_learned_potential": {"lattice_angstrom": [[4.614, 2.664, 0.0], [-9.227, 10.655, 0.0], [-2.007, 4.739, 38.21]], "species": ["Rh", "Rh", "Rh", "Rh", "Rh", "Rh", "Rh", "Rh", "Rh", "Rh", "Si", "Sc", "Sc", "Sc", "Sc", "Sc", "Rh", "Rh", "Rh", "Rh", "Rh", "Si", "Si", "Si", "Si", "Si", "Si", "Si", "Si", "Si", "C", "C", "C", "C", "C", "C", "C", "C", "C", "Si", "Si", "Si", "Si", "Si", "Si", "Si", "Si", "Si", "C", "C", "C", "C", "C", "C", "C", "C", "C", "Si", "Si", "Si", "Si", "Si", "Si", "Si", "Si", "Si", "C", "C", "C", "C", "C", "C", "C", "C", "C", "Si", "Si", "Si", "Si", "Si", "Si", "Si", "Si", "Si", "C", "C", "C", "C", "C", "C", "C", "C", "C", "Si", "Si", "Si", "Si", "Si", "Si", "Si", "Si", "Si", "C", "C", "C", "C", "C", "C", "C", "C", "C", "Si", "Si", "Si", "Si", "Si", "Si", "Si", "Si", "Si", "C", "C", "C", "C", "C", "C", "C", "C", "C", "Si", "Si", "Si", "Si", "Si", "Si", "Si", "Si", "Si", "C", "C", "C", "C", "C", "C", "C", "C", "C", "Si", "Si", "Si", "Si", "Si", "Si", "Si", "Si", "Si", "C", "C", "C", "C", "C", "C", "C", "C", "C", "Si", "Si", "Si", "Si", "Si", "Si", "Si", "Si", "Si", "Rh", "Rh", "Rh", "Rh", "Rh", "Rh", "Rh", "Rh", "Rh", "Sc", "Sc", "Sc", "Sc", "Sc", "Rh", "Rh", "Rh", "Rh", "Rh", "Rh", "Rh", "Rh", "Rh", "Rh", "Rh", "Rh", "Rh", "Rh", "Rh", "Sc", "Sc", "Sc", "Sc", "Sc", "Rh", "Rh", "Rh", "Rh", "Rh", "Rh", "Rh", "Rh", "Rh", "Rh", "Rh", "Rh", "Rh", "Rh", "Rh", "Sc", "Sc", "Sc", "Sc", "Sc", "Rh", "Rh", "Rh", "Rh", "Rh"], "cartesian_positions_angstrom": [[-1.498, 3.165, -14.797], [0.822, 4.538, -14.798], [-2.869, 5.449, -14.801], [-3.184, 11.352, -14.836], [-5.356, 10.069, -14.84], [-0.533, 6.834, -14.769], [-4.24, 7.745, -14.776], [-1.885, 9.116, -14.777], [-0.202, 0.872, -14.546], [2.231, 2.303, -14.523], [-7.355, 10.772, -14.154], [-2.482, 7.241, -12.931], [-4.924, 11.901, -12.877], [0.213, 2.963, -12.809], [1.362, 6.272, -12.795], [-6.085, 8.514, -12.77], [-1.043, 5.118, -12.711], [-3.647, 9.597, -12.66], [-4.84, 5.956, -12.52], [2.987, 3.564, -12.057], [-7.687, 11.451, -11.965], [-0.111, 5.312, -10.488], [-3.132, 10.564, -10.478], [-3.086, 5.399, -10.464], [-4.505, 7.979, -10.441], [-1.557, 2.694, -10.43], [-6.146, 10.621, -10.388], [-1.416, 8.073, -10.362], [4.602, 2.664, -10.338], [1.542, 2.663, -10.309], [1.492, 6.233, -9.888], [-6.144, 8.825, -9.876], [-4.622, 11.533, -9.793], [-0.014, 3.546, -9.784], [-1.546, 6.268, -9.758], [3.069, 3.574, -9.744], [-3.016, 8.868, -9.708], [-7.687, 11.532, -9.704], [-4.548, 6.263, -9.662], [1.517, 6.229, -7.934], [-6.146, 8.855, -7.922], [-0.011, 3.556, -7.88], [-4.613, 11.535, -7.881], [-1.544, 6.235, -7.873], [-3.057, 8.874, -7.841], [3.071, 3.565, -7.851], [-4.59, 6.231, -7.811], [-7.686, 11.536, -7.835], [-1.553, 4.44, -7.285], [1.528, 4.454, -7.28], [-4.622, 9.76, -7.274], [-7.681, 9.751, -7.272], [0.003, 7.103, -7.252], [-6.148, 12.436, -7.256], [-0.001, 1.779, -7.251], [-6.144, 7.112, -7.235], [-3.06, 7.113, -7.205], [-0.001, 1.78, -5.348], [-7.685, 9.759, -5.359], [-6.15, 12.434, -5.35], [-6.15, 7.111, -5.343], [-4.618, 9.766, -5.361], [0.004, 7.1, -5.352], [-3.068, 7.106, -5.33], [1.532, 4.449, -5.364], [-1.546, 4.44, -5.368], [1.538, 0.885, -4.731], [-6.151, 8.884, -4.72], [-4.614, 11.544, -4.73], [-4.613, 6.214, -4.718], [-3.078, 8.886, -4.719], [-3.074, 3.551, -4.725], [-1.532, 6.211, -4.72], [3.071, 3.556, -4.73], [-0.003, 3.556, -4.733], [1.538, 0.888, -2.832], [-6.152, 8.879, -2.832], [-4.614, 11.543, -2.832], [-4.614, 6.215, -2.832], [-3.076, 8.879, -2.832], [-3.076, 3.552, -2.832], [-1.538, 6.215, -2.832], [3.076, 3.552, -2.832], [0.0, 3.552, -2.832], [-6.152, 10.655, -2.209], [-4.614, 7.991, -2.209], [-3.076, 10.655, -2.209], [-3.076, 5.327, -2.209], [-1.538, 7.991, -2.209], [-1.538, 2.664, -2.209], [0.0, 5.327, -2.209], [0.0, 0.0, -2.209], [1.538, 2.664, -2.209], [-6.152, 10.655, -0.315], [-4.614, 7.991, -0.315], [-3.076, 10.655, -0.315], [-3.076, 5.327, -0.315], [-1.538, 7.991, -0.315], [-1.538, 2.664, -0.315], [0.0, 5.327, -0.315], [0.0, 0.0, -0.315], [1.538, 2.664, -0.315], [1.538, 0.888, 0.315], [-6.152, 8.879, 0.315], [-4.614, 11.543, 0.315], [-4.614, 6.215, 0.315], [-3.076, 8.879, 0.315], [-3.076, 3.552, 0.315], [-1.538, 6.215, 0.315], [3.076, 3.552, 0.315], [0.0, 3.552, 0.315], [1.538, 0.888, 2.203], [-6.152, 8.879, 2.203], [-4.614, 11.543, 2.203], [-4.614, 6.215, 2.203], [-3.076, 8.879, 2.203], [-3.076, 3.552, 2.203], [-1.538, 6.215, 2.203], [3.076, 3.552, 2.203], [0.0, 3.552, 2.203], [0.0, 1.776, 2.826], [-7.69, 9.767, 2.826], [-6.152, 12.431, 2.826], [-6.152, 7.103, 2.826], [-4.614, 9.767, 2.826], [0.0, 7.103, 2.826], [-3.076, 7.103, 2.826], [1.538, 4.44, 2.826], [-1.538, 4.44, 2.826], [-0.003, 1.774, 4.717], [-7.688, 9.771, 4.711], [-6.152, 12.434, 4.717], [-6.153, 7.101, 4.718], [-4.61, 9.764, 4.714], [-0.001, 7.106, 4.714], [-3.078, 7.101, 4.718], [1.54, 4.438, 4.717], [-1.535, 4.438, 4.711], [1.536, 0.89, 5.357], [-6.152, 8.88, 5.348], [-4.611, 11.543, 5.344], [-4.618, 6.217, 5.368], [-3.075, 8.872, 5.367], [-3.074, 3.553, 5.345], [-1.536, 6.213, 5.349], [3.075, 3.552, 5.373], [0.001, 3.549, 5.356], [-4.608, 11.543, 7.218], [-1.534, 6.212, 7.224], [-3.072, 3.553, 7.218], [-6.15, 8.88, 7.223], [0.001, 3.544, 7.235], [1.532, 0.89, 7.237], [-3.076, 8.863, 7.255], [-4.626, 6.219, 7.256], [3.074, 3.548, 7.265], [-6.149, 10.661, 7.842], [0.009, 5.323, 7.843], [-3.072, 10.648, 7.846], [-3.077, 5.329, 7.848], [-1.543, 2.671, 7.876], [-9.222, 10.643, 7.88], [1.532, 2.659, 7.89], [-4.629, 8.0, 7.893], [-1.536, 7.969, 7.893], [-6.093, 10.716, 9.701], [0.083, 5.345, 9.702], [-3.034, 10.669, 9.708], [-3.045, 5.351, 9.71], [-1.584, 2.748, 9.759], [-4.566, 13.229, 9.766], [1.455, 2.622, 9.776], [-1.545, 7.845, 9.787], [-4.74, 8.063, 9.788], [-0.149, 1.688, 11.161], [-1.468, 4.572, 11.163], [-7.533, 9.756, 11.165], [-3.252, 7.081, 11.187], [-1.638, 9.624, 11.184], [0.126, 7.072, 11.217], [-4.571, 9.898, 11.217], [3.032, 1.788, 11.226], [1.537, 4.407, 11.227], [-1.595, 7.297, 13.476], [-5.254, 8.301, 13.471], [1.175, 2.482, 13.496], [-4.386, 12.089, 13.522], [-2.507, 3.509, 13.533], [-0.199, 4.898, 13.519], [-6.644, 10.727, 13.519], [-2.987, 9.684, 13.521], [-3.875, 5.901, 13.529], [3.452, 3.801, 13.546], [-3.418, 7.805, 15.463], [0.25, 6.724, 15.496], [3.013, 1.945, 15.491], [-7.123, 8.845, 15.456], [-0.668, 3.016, 15.483], [-4.828, 10.184, 15.472], [-1.104, 9.124, 15.465], [1.63, 4.344, 15.506], [0.716, 0.618, 15.469], [-2.055, 5.409, 15.48], [-5.274, 8.319, 17.455], [-1.583, 7.268, 17.484], [1.165, 2.493, 17.478], [-4.359, 12.049, 17.427], [-2.521, 3.556, 17.49], [-2.964, 9.649, 17.453], [-3.888, 5.938, 17.48], [3.477, 3.827, 17.472], [-6.671, 10.718, 17.433], [-0.218, 4.884, 17.493], [-3.426, 7.796, 19.47], [0.262, 6.745, 19.508], [3.031, 1.907, 19.396], [-7.137, 8.846, 19.418], [-0.686, 3.03, 19.487], [-4.825, 10.186, 19.424], [-1.124, 9.126, 19.471], [1.63, 4.371, 19.486], [0.729, 0.575, 19.393], [-2.05, 5.414, 19.511], [-5.309, 8.361, 21.385], [-1.582, 7.283, 21.489], [1.195, 2.44, 21.343], [-4.372, 12.029, 21.406], [-2.519, 3.586, 21.536], [-2.995, 9.689, 21.449], [-3.903, 5.97, 21.518], [3.534, 3.727, 21.338], [-6.694, 10.711, 21.407], [-0.201, 4.904, 21.549]]}, "structure_relaxed_in_r2scan": {"lattice_angstrom": [[4.614, 2.664, 0.0], [-9.227, 10.655, 0.0], [-2.05, 4.684, 38.182]], "species": ["Rh", "Rh", "Rh", "Rh", "Rh", "Rh", "Rh", "Rh", "Rh", "Rh", "Si", "Sc", "Sc", "Sc", "Sc", "Sc", "Rh", "Rh", "Rh", "Rh", "Rh", "Si", "Si", "Si", "Si", "Si", "Si", "Si", "Si", "Si", "C", "C", "C", "C", "C", "C", "C", "C", "C", "Si", "Si", "Si", "Si", "Si", "Si", "Si", "Si", "Si", "C", "C", "C", "C", "C", "C", "C", "C", "C", "Si", "Si", "Si", "Si", "Si", "Si", "Si", "Si", "Si", "C", "C", "C", "C", "C", "C", "C", "C", "C", "Si", "Si", "Si", "Si", "Si", "Si", "Si", "Si", "Si", "C", "C", "C", "C", "C", "C", "C", "C", "C", "Si", "Si", "Si", "Si", "Si", "Si", "Si", "Si", "Si", "C", "C", "C", "C", "C", "C", "C", "C", "C", "Si", "Si", "Si", "Si", "Si", "Si", "Si", "Si", "Si", "C", "C", "C", "C", "C", "C", "C", "C", "C", "Si", "Si", "Si", "Si", "Si", "Si", "Si", "Si", "Si", "C", "C", "C", "C", "C", "C", "C", "C", "C", "Si", "Si", "Si", "Si", "Si", "Si", "Si", "Si", "Si", "C", "C", "C", "C", "C", "C", "C", "C", "C", "Si", "Si", "Si", "Si", "Si", "Si", "Si", "Si", "Si", "Rh", "Rh", "Rh", "Rh", "Rh", "Rh", "Rh", "Rh", "Rh", "Sc", "Sc", "Sc", "Sc", "Sc", "Rh", "Rh", "Rh", "Rh", "Rh", "Rh", "Rh", "Rh", "Rh", "Rh", "Rh", "Rh", "Rh", "Rh", "Rh", "Sc", "Sc", "Sc", "Sc", "Sc", "Rh", "Rh", "Rh", "Rh", "Rh", "Rh", "Rh", "Rh", "Rh", "Rh", "Rh", "Rh", "Rh", "Rh", "Rh", "Sc", "Sc", "Sc", "Sc", "Sc", "Rh", "Rh", "Rh", "Rh", "Rh"], "cartesian_positions_angstrom": [[-1.452, 3.234, -14.799], [0.887, 4.563, -14.77], [-2.816, 5.528, -14.783], [-3.164, 11.392, -14.853], [-5.371, 10.154, -14.868], [-0.474, 6.89, -14.749], [-4.163, 7.846, -14.779], [-1.789, 9.191, -14.758], [-0.212, 0.919, -14.564], [2.254, 2.294, -14.604], [-7.381, 10.792, -14.117], [-2.392, 7.328, -12.908], [-4.921, 11.906, -12.843], [0.242, 2.979, -12.798], [1.409, 6.309, -12.774], [-6.037, 8.572, -12.726], [-0.988, 5.136, -12.742], [-3.613, 9.692, -12.713], [-4.725, 6.046, -12.516], [2.98, 3.585, -12.059], [-7.682, 11.442, -11.95], [-0.114, 5.31, -10.501], [-3.137, 10.548, -10.488], [-3.111, 5.411, -10.468], [-4.516, 7.922, -10.443], [-1.564, 2.691, -10.429], [-6.145, 10.605, -10.379], [-1.412, 8.061, -10.36], [4.607, 2.655, -10.328], [1.536, 2.653, -10.305], [1.486, 6.232, -9.883], [-6.146, 8.808, -9.872], [-4.621, 11.52, -9.778], [-0.019, 3.542, -9.778], [-1.556, 6.253, -9.754], [3.067, 3.568, -9.748], [-3.031, 8.842, -9.721], [-7.684, 11.523, -9.687], [-4.564, 6.239, -9.613], [1.511, 6.225, -7.938], [-6.15, 8.842, -7.927], [-0.017, 3.546, -7.884], [-4.617, 11.527, -7.88], [-1.554, 6.228, -7.876], [-3.063, 8.856, -7.856], [3.064, 3.558, -7.854], [-4.599, 6.22, -7.793], [-7.691, 11.529, -7.832], [-1.557, 4.433, -7.278], [1.522, 4.447, -7.275], [-4.624, 9.751, -7.271], [-7.684, 9.744, -7.264], [-0.003, 7.089, -7.237], [-6.151, 12.431, -7.248], [-0.008, 1.771, -7.244], [-6.156, 7.102, -7.224], [-3.067, 7.103, -7.191], [-0.005, 1.775, -5.349], [-7.687, 9.753, -5.36], [-6.151, 12.429, -5.351], [-6.156, 7.104, -5.342], [-4.621, 9.758, -5.364], [-0.001, 7.092, -5.35], [-3.071, 7.102, -5.328], [1.53, 4.444, -5.365], [-1.549, 4.435, -5.369], [1.536, 0.882, -4.727], [-6.153, 8.878, -4.716], [-4.615, 11.537, -4.727], [-4.617, 6.209, -4.714], [-3.081, 8.881, -4.712], [-3.077, 3.547, -4.72], [-1.536, 6.205, -4.713], [3.069, 3.552, -4.724], [-0.005, 3.552, -4.729], [1.538, 0.888, -2.832], [-6.152, 8.879, -2.832], [-4.614, 11.543, -2.832], [-4.614, 6.215, -2.832], [-3.076, 8.879, -2.832], [-3.076, 3.552, -2.832], [-1.538, 6.215, -2.832], [3.076, 3.552, -2.832], [0.0, 3.552, -2.832], [-6.152, 10.655, -2.209], [-4.614, 7.991, -2.209], [-3.076, 10.655, -2.209], [-3.076, 5.327, -2.209], [-1.538, 7.991, -2.209], [-1.538, 2.664, -2.209], [0.0, 5.327, -2.209], [0.0, 0.0, -2.209], [1.538, 2.664, -2.209], [-6.152, 10.655, -0.315], [-4.614, 7.991, -0.315], [-3.076, 10.655, -0.315], [-3.076, 5.327, -0.315], [-1.538, 7.991, -0.315], [-1.538, 2.664, -0.315], [0.0, 5.327, -0.315], [0.0, 0.0, -0.315], [1.538, 2.664, -0.315], [1.538, 0.888, 0.315], [-6.152, 8.879, 0.315], [-4.614, 11.543, 0.315], [-4.614, 6.215, 0.315], [-3.076, 8.879, 0.315], [-3.076, 3.552, 0.315], [-1.538, 6.215, 0.315], [3.076, 3.552, 0.315], [0.0, 3.552, 0.315], [1.538, 0.888, 2.203], [-6.152, 8.879, 2.203], [-4.614, 11.543, 2.203], [-4.614, 6.215, 2.203], [-3.076, 8.879, 2.203], [-3.076, 3.552, 2.203], [-1.538, 6.215, 2.203], [3.076, 3.552, 2.203], [0.0, 3.552, 2.203], [0.0, 1.776, 2.826], [-7.69, 9.767, 2.826], [-6.152, 12.431, 2.826], [-6.152, 7.103, 2.826], [-4.614, 9.767, 2.826], [0.0, 7.103, 2.826], [-3.076, 7.103, 2.826], [1.538, 4.44, 2.826], [-1.538, 4.44, 2.826], [-0.002, 1.774, 4.721], [-7.687, 9.77, 4.713], [-6.151, 12.434, 4.721], [-6.154, 7.102, 4.723], [-4.609, 9.764, 4.718], [0.0, 7.109, 4.718], [-3.078, 7.102, 4.722], [1.542, 4.437, 4.72], [-1.534, 4.44, 4.712], [1.537, 0.89, 5.352], [-6.15, 8.882, 5.345], [-4.609, 11.544, 5.339], [-4.619, 6.22, 5.368], [-3.075, 8.872, 5.368], [-3.072, 3.555, 5.338], [-1.535, 6.214, 5.344], [3.078, 3.552, 5.374], [0.002, 3.55, 5.351], [-4.604, 11.547, 7.215], [-1.53, 6.213, 7.223], [-3.068, 3.558, 7.212], [-6.149, 8.887, 7.224], [0.002, 3.548, 7.236], [1.535, 0.892, 7.238], [-3.076, 8.861, 7.267], [-4.628, 6.224, 7.268], [3.079, 3.552, 7.278], [-6.144, 10.67, 7.834], [0.017, 5.328, 7.832], [-3.07, 10.651, 7.837], [-3.075, 5.332, 7.839], [-1.543, 2.681, 7.876], [-9.214, 10.64, 7.882], [1.532, 2.662, 7.883], [-4.635, 8.009, 7.901], [-1.533, 7.962, 7.899], [-6.078, 10.749, 9.696], [0.115, 5.349, 9.693], [-3.024, 10.678, 9.698], [-3.025, 5.353, 9.701], [-1.59, 2.783, 9.766], [-4.531, 13.206, 9.776], [1.431, 2.608, 9.767], [-1.545, 7.806, 9.801], [-4.771, 8.083, 9.806], [-0.176, 1.675, 11.142], [-1.436, 4.622, 11.163], [-7.467, 9.747, 11.167], [-3.3, 7.072, 11.179], [-1.668, 9.582, 11.179], [0.178, 7.065, 11.228], [-4.556, 9.949, 11.227], [3.018, 1.829, 11.233], [1.553, 4.38, 11.232], [-1.603, 7.284, 13.453], [-5.271, 8.298, 13.444], [1.124, 2.458, 13.481], [-4.365, 12.103, 13.503], [-2.483, 3.52, 13.514], [-0.185, 4.913, 13.529], [-6.624, 10.729, 13.525], [-3.004, 9.666, 13.536], [-3.897, 5.898, 13.541], [3.399, 3.763, 13.539], [-3.439, 7.802, 15.46], [0.254, 6.731, 15.498], [2.999, 1.94, 15.49], [-7.118, 8.851, 15.446], [-0.681, 3.016, 15.475], [-4.823, 10.193, 15.469], [-1.124, 9.12, 15.46], [1.62, 4.338, 15.507], [0.703, 0.609, 15.454], [-2.056, 5.416, 15.475], [-5.274, 8.319, 17.434], [-1.591, 7.268, 17.462], [1.154, 2.484, 17.46], [-4.36, 12.051, 17.401], [-2.521, 3.549, 17.472], [-2.967, 9.656, 17.463], [-3.895, 5.938, 17.483], [3.467, 3.813, 17.472], [-6.67, 10.718, 17.437], [-0.22, 4.885, 17.494], [-3.428, 7.8, 19.455], [0.248, 6.744, 19.483], [3.029, 1.9, 19.396], [-7.133, 8.86, 19.41], [-0.687, 3.022, 19.467], [-4.825, 10.196, 19.417], [-1.132, 9.132, 19.456], [1.623, 4.358, 19.467], [0.73, 0.57, 19.393], [-2.055, 5.41, 19.484], [-5.298, 8.358, 21.394], [-1.596, 7.275, 21.471], [1.2, 2.431, 21.35], [-4.367, 12.038, 21.424], [-2.542, 3.59, 21.481], [-2.984, 9.694, 21.413], [-3.919, 5.971, 21.47], [3.526, 3.734, 21.298], [-6.683, 10.705, 21.396], [-0.218, 4.88, 21.514]]}}], "notes_on_the_results": {"notes": ["in its cell the two crystals have mixed, so the interface isn't abrupt: the barrier there is that of the mixed layer found, and not of the contact's own crystal and face, and the interface energy includes the heat of that reaction, as far as this thin cell and short search let it go", "the search could add or remove atoms at the chemical potentials given, as if from a reservoir, and the interface energy includes what that gained; had the two crystals been their only source, with pure elements left over, the same cells would give 1.03 J/m², or less if those elements reacted in turn"]}, "run_times": ["structure search with the learned potential PET-MAD, 3 runs (74 to 233 atoms): 624 to 1,564 s each on 16 vCPUs (AMD EPYC).", "r²SCAN relaxation in our DFT code (233 atoms): 485 s on 16 vCPUs (AMD EPYC).", "r²SCAN single point in our DFT code (233 atoms): 2,492 s on 16 vCPUs (Intel Xeon)."]}